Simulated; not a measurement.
{"kind": "the pinning of a ferroelectric domain wall by a point defect", "material": "AlN", "phase": "wurtzite (P6₃mc), whose non-polar parent has flat hexagonal layers. That phase is assumed, and needn't be the stable one, nor switch in practice", "condition": "on its own relaxed lattice", "wall": "180° wall on (11-20), the armchair inversion boundary", "defect": "Mg in place of Al paired with Hf in place of Al, neutral", "site": "at (0.333, 0.667, 0) and (−0.333, 0.333, −0.5) of the non-polar parent's cell", "method": "Plane-wave PAW DFT at 0 K, with no applied field and no zero-point energy, in our DFT code, whose builds are named with the runs below. The main method is r²SCAN+rVV10, on whose forces the structures were relaxed. The periodic cell has 240 sites and two walls, and is 23 Å long. Its vectors are held at the clean cell's, midway through a step. The defect repeats every 9.9 Å along the wall, one to 107 Å², and every energy is for that area. One wall was put at 6 places, 1.6 Å apart. At each, the defect began on its own site, wherever the switching had carried that, and its diffusion wasn't searched. Deep in a domain the defect lies 7.8 Å or more from either wall. Each time DFT relaxed it, the learned potential PET-MAD then relaxed 11 shaken copies, and DFT tried the lowest other forms that it found, and those from the wall's other places, if any. A wall's stated distance leaves out any slide or lean of under a fifth of a step. At its lowest place, the host's moves and any empty site count from a clean cell whose wall lies only about there, which can shift them by 0.1 Å or more. A climbing elastic band joins each place to the next. It began on the clean wall's path, and on another too where PET-MAD found a lower one from other orders of the moving rows. The wall was held flat, so that all the rows of atoms in one plane reverse together, and PET-MAD proposed the band's steps. A wall that moves row by row meets lower barriers. The values in r²SCAN, PBEsol, LDA and HSE06 are single points on the main method's structures, stretched to each one's own lattice, which tend to agree better than separate relaxations would. Our DFT code's energies are on a shifted 2×2×1 k-mesh, at a cutoff of 540 eV (510 in HSE06). Its search for lower electronic states was on for each of those points, which were closed shells, without spin.", "numerical_checks": "For 55 cases in AlN, GaN and ZnO, a cell of 1.5 or 2 times the area, with longer columns, changed 54 bindings by 0.012 eV on average (7% of their mean size, and 0.15 eV at most, though some under 0.04 eV rose by half or more), and one by 0.22 eV, or 46% (GaN's N vacancy with a charge of +3, which took another form in the wider cell). But the barrier through the defect, less the clean wall's, fell in 46 of the 47 that have one, on average by about 100% of its mean size, and in nine enough to change its sign. For three defects in PbTiO₃, at 2.25 times the area, those two changes were 27% and 87%. For six at HfO₂'s Pbca wall, at twice the area, they were 7% and 104%, and for a charged vacancy the second changed sign. At another of HfO₂'s (010) walls three bindings fell by 8 to 38%, most for a charged vacancy that had held the wall partway through a step. So barriers, and such bindings, hold only for the cell that is named. Other walls of fluorites, and the niobates, hadn't been compared so. In 16 cases VASP's bindings on the same structures differed by 4% on average. Three times as many shaken copies changed none of 15 defects in AlN, HfO₂ and PbTiO₃ by over 1 meV, but shakes can miss a lower form altogether. Only fluorites can have had such starts, and the method says if they did. ", "series": ["The 180° wall on (11-20), the armchair inversion boundary, in AlN, on its own relaxed lattice, with a defect at (0.333, 0.667, 0) and (−0.333, 0.333, −0.5) of the non-polar parent's cell, in a supercell of 240 sites, changing the defect"], "lab_check": "No measured barrier or binding energy was found, nor any directly measured wall energy, so those are unchecked. The main method met five of six marks on walls' structure and gap, which were set beforehand. At GaN's (10-10) wall one domain's Ga layers lie 7.5 pm along c from the other's N layers, against a measured 8 ± 1 (7% less), and the wall expands by 4.7 pm, against 0 ± 4, which is the miss (1.7% of the planes' spacing; Labat et al., doi:10.1021/acsnano.5b03857). That plane is lower than (11-20), as is seen. The gap there is unchanged within 0.4%, where luminescence suggests a fall of 0.55% (arXiv:1607.04036). That met its mark only barely, so small changes of a gap shouldn't be trusted. In GaN with 31% Sc, the steps between facing columns are 2% larger for the metals, and 15% smaller for N, than those imaged in a film that its authors modelled at that share (arXiv:2312.08645).", "frame": "The wall lies in the xy plane, with the domain A above it and B below, and a step moves it upwards, so that B grows. From the non-polar parent, A's cations are shifted against its anions towards +x, and B's towards −x, and at a 90° wall both towards +z as well. A row is a line of atoms along x.", "meanings": "The binding energy is how far the lowest of the wall's places lies below the defect deep in the domain that it prefers. It's about zero or negative for a defect that repels the wall. The highest climb is the largest rise from any place to a later one as the wall passes, where steps beyond those calculated are taken to have the clean barrier.", "binding_energy_eV": {"r²SCAN+rVV10": 0.019, "r²SCAN": 0.013, "PBEsol": 0.038, "LDA": 0.039, "HSE06": 0.034}, "energy_deep_in_B_less_that_deep_in_A_eV": {"r²SCAN+rVV10": 0.064, "r²SCAN": 0.064, "PBEsol": 0.067, "LDA": 0.066, "HSE06": 0.068}, "clean_wall's_barrier_eV": {"r²SCAN+rVV10": 2.042, "r²SCAN": 2.048, "PBEsol": 1.873, "LDA": 1.946, "HSE06": 2.017}, "highest_climb_to_pass_the_defect_upwards_and_downwards_eV": {"r²SCAN+rVV10": [2.125, 2.084], "r²SCAN": [2.125, 2.083], "PBEsol": [1.979, 1.921], "LDA": [2.05, 1.999], "HSE06": [2.118, 2.063]}, "agreement": "The methods agree on the sign of the defect's binding energy to the wall, and span 67% of the largest value. The methods agree on the sign of the highest climb to pass the defect, in the harder direction, less the clean wall's barrier, and span 27% of the largest value.", "as_the_wall_passes": {"states": ["defect deep in A", "wall 3.1 Å below the pair's middle", "top of band 1", "wall 1.6 Å below the pair's middle", "top of band 2", "wall 0.0 Å below the pair's middle", "top of band 3", "wall 1.6 Å above the pair's middle", "top of band 4", "wall 3.1 Å above the pair's middle", "top of band 5", "wall 4.7 Å above the pair's middle", "defect deep in B"], "energies_eV": {"r²SCAN+rVV10": [0.0, -0.005, 2.065, -0.019, 1.753, 0.073, 1.808, 0.009, 2.034, 0.117, 2.09, 0.04, 0.064], "r²SCAN": [0.0, -0.006, 2.07, -0.013, 1.779, 0.088, 1.824, 0.014, 2.044, 0.117, 2.095, 0.04, 0.064], "PBEsol": [0.0, -0.009, 1.883, -0.038, 1.587, 0.05, 1.656, 0.001, 1.881, 0.118, 1.931, 0.047, 0.067], "LDA": [0.0, -0.007, 1.96, -0.039, 1.637, 0.042, 1.712, -0.002, 1.938, 0.117, 2.001, 0.045, 0.066], "HSE06": [0.0, -0.008, 2.029, -0.034, 1.713, 0.06, 1.783, 0.008, 2.013, 0.12, 2.07, 0.044, 0.068]}}, "in_r²SCAN+rVV10": {"clean_wall_energy_mJ_per_m2": 299, "single_domain": {"lattice_Å": {"a": 3.104, "c": 4.973}, "change_of_polarisation_as_the_wall_passes_by_Berry_phases_µC_per_cm2": 269.7}, "deep_in_A": {"Mg in place of Al": {"distances_to_the_nearest_counter_ions_Å": [2.01, 2.02, 2.04, 2.06, 3.16], "Bader_charge": 1.69}, "Hf in place of Al": {"distances_to_the_nearest_counter_ions_Å": [2.0, 2.03, 2.03, 2.03, 2.88], "Bader_charge": 2.33}, "from_the_first_part_to_the_second_Å": [-2.61, -0.91, -1.59], "furthest_move_of_a_host_atom": "N, by 0.18 Å"}, "deep_in_B": {"Mg in place of Al": {"distances_to_the_nearest_counter_ions_Å": [1.99, 2.0, 2.04, 2.07, 2.94], "Bader_charge": 1.69}, "Hf in place of Al": {"distances_to_the_nearest_counter_ions_Å": [1.98, 2.03, 2.03, 2.06, 2.94], "Bader_charge": 2.33}, "from_the_first_part_to_the_second_Å": [-2.49, -0.92, -1.61], "furthest_move_of_a_host_atom": "N, by 0.18 Å"}, "at_the_lowest_of_the_wall's_places": {"Mg in place of Al": {"distances_to_the_nearest_counter_ions_Å": [2.01, 2.02, 2.04, 2.05, 3.14], "Bader_charge": 1.7}, "Hf in place of Al": {"distances_to_the_nearest_counter_ions_Å": [2.01, 2.03, 2.03, 2.04, 2.73], "Bader_charge": 2.34}, "from_the_first_part_to_the_second_Å": [-2.68, -0.92, -1.57], "furthest_move_of_a_host_atom": "N, by 0.19 Å"}}, "from_the_last_filled_level_to_the_first_empty_one_on_the_k-mesh_deep_in_A_deep_in_B_and_at_the_lowest_place_eV": {"r²SCAN+rVV10": [5.12, 4.94, 4.73], "HSE06": [5.97, 5.82, 5.6], "with_the_walls_and_no_defect": {"r²SCAN+rVV10": 5.43, "HSE06": 6.19}}, "structure_in_r²SCAN+rVV10": {"about": "The atoms within 3.9 Å of the first-named part of the defect at the lowest of the wall's places, in Å from it.", "atoms": ["Mg 0.000 0.000 0.000", "N -0.646 1.906 -0.006", "N -0.643 -0.966 1.656", "N -0.647 -0.978 -1.673", "N 2.046 -0.020 -0.017", "Al 2.479 1.783 -0.006", "Al 2.471 -0.913 1.559", "Al 2.520 -0.927 -1.535", "Al -2.491 1.850 0.034", "Al -0.023 2.690 1.549", "Al -0.003 -2.697 -1.549", "Al -0.026 2.713 -1.531", "Al -2.493 -0.911 1.635", "Al -0.026 -0.022 3.118", "Al -0.025 -2.699 1.576", "N -3.137 0.075 0.145", "Hf -2.677 -0.918 -1.567", "Al -0.677 0.026 -3.246", "N 1.880 2.677 1.549", "N 1.878 -0.012 3.108", "N 1.897 2.685 -1.545", "N -0.607 1.782 3.106", "N 1.877 -2.707 1.553", "N -0.598 -3.595 -0.008", "N -0.115 1.782 -3.187", "N 1.931 -2.692 -1.553"]}, "run_times": ["r²SCAN+rVV10 relaxation of the unit cell in our DFT code, with starts or steps proposed by the learned potential PET-MAD, and its Berry phases (4 atoms): 26 s on 8 vCPUs (AMD EPYC).", "r²SCAN+rVV10 relaxations and elastic bands of a clean wall in our DFT code, with starts or steps proposed by the learned potential PET-MAD (60 atoms): 322 s on 8 vCPUs (AMD EPYC).", "r²SCAN+rVV10 single points in our DFT code, with a search for lower electronic states (60 atoms): 61 s on 8 vCPUs (AMD EPYC).", "r²SCAN+rVV10 relaxations and elastic bands of the clean wall in the defect's cell, in our DFT code, with starts or steps proposed by the learned potential PET-MAD (240 atoms): 3,493 s on 16 vCPUs (AMD EPYC).", "r²SCAN+rVV10 relaxations of the defect with the wall at one place, in our DFT code, with starts or steps proposed by the learned potential PET-MAD, 8 runs (240 atoms): 180 to 369 s each on 16 vCPUs (AMD EPYC 9755, Intel Xeon 6975P-C, Intel Xeon Platinum 8375C).", "r²SCAN+rVV10 relaxations in our DFT code, where the defect's forms at the wall's places differed, from each other's: 8 s on 16 vCPUs (Intel Xeon).", "r²SCAN+rVV10 elastic bands of one step of the wall, in our DFT code, with starts or steps proposed by the learned potential PET-MAD, 5 runs (240 atoms): 923 to 2,373 s each on 16 vCPUs (AMD EPYC, Intel Xeon).", "r²SCAN+rVV10 single points in our DFT code, with a search for lower electronic states, 2 runs (240 atoms): 378 to 1,982 s each on 16 vCPUs (AMD EPYC, Intel Xeon).", "r²SCAN relaxation of the unit cell in our DFT code, with starts or steps proposed by the learned potential PET-MAD, and its Berry phases (4 atoms): 22 s on 8 vCPUs (AMD EPYC).", "r²SCAN single points in our DFT code, with a search for lower electronic states, 2 runs (240 atoms): 807 to 1,750 s each on 16 vCPUs (Intel Xeon).", "PBEsol relaxation of the unit cell in our DFT code, with starts or steps proposed by the learned potential PET-MAD, and its Berry phases (4 atoms): 20 s on 8 vCPUs (AMD EPYC).", "PBEsol single points in our DFT code, with a search for lower electronic states, 2 runs (240 atoms): 165 to 367 s each on 16 vCPUs (AMD EPYC).", "LDA relaxation of the unit cell in our DFT code, with starts or steps proposed by the learned potential PET-MAD, and its Berry phases (4 atoms): 17 s on 8 vCPUs (AMD EPYC).", "LDA single points in our DFT code, with a search for lower electronic states, 2 runs (240 atoms): 189 to 418 s each on 16 vCPUs (AMD EPYC).", "HSE06 relaxation of the unit cell in our DFT code, with starts or steps proposed by the learned potential PET-MAD (4 atoms): 19 s on 8 vCPUs (AMD EPYC).", "HSE06 single points in our DFT code, with a search for lower electronic states (240 atoms): 85 s on one H200.", "HSE06 single points in our DFT code, with a search for lower electronic states (240 atoms): 11,596 s on 16 vCPUs (AMD EPYC)."]}